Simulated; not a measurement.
{"formula": "Sr3MnNb2O9", "space_group": "P-3m1", "property": "orbital make-up of the electronic states", "method": {"name": "r²SCAN+U (U = 1.7 eV on Mn), with Löwdin's projections of the states", "program": "our DFT code", "known_error": "In our tests on eleven compounds of Cr to Ni, VASP's U, which acts on other orbitals than our DFT code's, gave the d states 1 to 9 points more of the valence edge, in one made the lowest empty state another band's, and moved the d states' centre up by up to 0.4 eV and the anion's p down by up to 0.6 in the five where those were compared, while another choice of orbitals often changes a share by 10 to 60% of itself."}, "notes": ["Our DFT code projects the states on free atoms' orbitals, made orthogonal by Löwdin's method, and our own script averages over energy, so counts and shares are approximate.", "A shell's centre is the mean energy of the middle 80% of its filled states, over all its element's atoms, and its marks are the means around their 10% and 90% points. Its count includes its share of the bonds, so a formally empty shell has one too.", "What a shell has below the lowest energy that is counted, as in the 2s bands of N, O and F, is left out, so its count can be short.", "Energies are from the valence-band top, and states are counted down to −12 eV. A shell may have gaps between its marks, so its centre is a mean and needn't be a level. Weight in a distant band can pull a mark far out, and the centre too.", "The U lowers the filled states of the shell that it acts on and raises the empty ones, so these figures depend on its size.", "The shares of the highest filled and the lowest empty state are means over any states that are degenerate with them. Those within 0.3 eV can differ, since a flatter band nearby can outweigh that state.", "The rest of the states lies in shells that aren't named, such as most elements' outer s, or in no orbital, as between the atoms. Most metals' empty p shells aren't projected on, so their neighbours' counts and shares take in part of that weight.", "The empty d shell of Sr is projected on for the shares, and not for the counts.", "The d shell of Sr is wide enough to take in part of the neighbours' states, so its weight in the filled states can be too high.", "The remaining notes are on the crystal's structure and ground state.", "In our tests on oxides of divalent Mn or Ni, the gap in r²SCAN with a U was mostly too narrow, by up to 1.8 eV.", "r²SCAN+U can choose the wrong magnetic order, or give one to a crystal that really has none."], "values": {"filled_shells": {"Mn 3d": {"electrons_per_atom": 5.2, "centre_eV": -2.43, "lower_mark_eV": -5.5, "upper_mark_eV": -0.1}, "Nb 4d": {"electrons_per_atom": 2.6, "centre_eV": -5.58, "lower_mark_eV": -6.6, "upper_mark_eV": -4.0}, "O 2p": {"electrons_per_atom": 5.1, "centre_eV": -4.05, "lower_mark_eV": -6.1, "upper_mark_eV": -2.4}}, "shares_within_0.3_eV_of_the_valence_band_top_percent": {"Mn 3d": 59, "O 2p": 30, "Nb 4d": 4, "the rest": 6}, "shares_within_0.3_eV_of_the_conduction_band_bottom_percent": {"Nb 4d": 69, "O 2p": 15, "Sr 4d": 7, "Mn 3d": 5, "the rest": 5}, "shares_of_the_highest_filled_state_percent": {"Mn 3d": 57, "O 2p": 36, "Nb 4d": 2, "the rest": 5}, "shares_of_the_lowest_empty_state_percent": {"Nb 4d": 67, "O 2p": 14, "Sr 4d": 6, "Mn 3d": 6, "the rest": 8}}, "structure": {"cell": {"a": 5.717, "c": 7.043}, "sites": [["Sr", "1a", 0, 0, 0], ["Sr", "2d", "1/3", "2/3", 0.3314], ["Mn", "1b", 0, 0, 0.5], ["Nb", "2d", "1/3", "2/3", 0.8235], ["O", "3e", 0.5, 0, 0], ["O", "6i", 0.1712, 0.8288, 0.6776]], "relaxed_in": "r²SCAN+U (U = 1.7 eV on Mn)", "starting_structure": "a calculated one from the Open Quantum Materials Database"}, "ground_state": {"method": "r²SCAN+U", "program": "our DFT code", "energy_above_hull_meV_per_atom": 7, "magnetic_order": "antiferromagnetic"}, "notes_on_the_results": {"notes": ["The remaining notes are on the crystal's structure and ground state.", "The crystal lies 7 meV per atom above another structure of this formula, one from our own calculations in space group P321."]}, "run_times": {"this_property": ["Our DFT code, r²SCAN+U single point with density of states, 2 runs (30 atoms, 60 k-points, 480-point k-mesh for the density of states, spin-polarised): 2.3 to 2.7 min each on 16 vCPUs (AMD EPYC).", "Of these, the runs added for the analysis of the shells (methods run: r²SCAN+U) used 37 vCPU-minutes.", "Of these, the runs added for the analysis of the band edges (methods run: r²SCAN+U) used 43 vCPU-minutes.", "A calculation may also rest on runs that weren't added for it."]}}